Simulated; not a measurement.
{"formula": "RaGdMn2O5", "space_group": "P4/mmm", "property": "electric field gradients and quadrupole couplings", "method": {"name": "r²SCAN+U (U = 1.7 eV on Mn)", "program": "dft", "known_error": "In our tests on 74 crystals, none a known magnet or with a U, 83 quadrupole couplings lay typically 10% from the measured ones, but small ones can be far off, and in four salts with nearly degenerate d orbitals Fe's Mössbauer splittings were mostly 1.6 to 3 times too large."}, "notes": ["The gradients are for atoms at rest. Vzz is the tensor's principal value of largest size. A coupling is the size of eQVzz/h, for the isotope's tabulated quadrupole moment Q (Stone, IAEA, INDC(NDS)-0833, 2021). A site's number counts its element's sites in the structure's order.", "Spin–orbit coupling is left out, which can move the gradients at and beside Gd. In our tests it moved some heavy elements' by next to nothing, and Bi's in Bi₂Se₃ by over half.", "The gradient at Gd is less sure than the known error says: in our tests on three metals, Gd's was 0.4 to 1.6 times the measured one.", "We haven't compared a gradient at Ra with measurement, so the known error doesn't cover it.", "The remaining notes are on the crystal's structure and ground state.", "Nearly all the compounds of Ra from which the hull is built are copies of like elements' compounds, so a missing competing phase is likelier than usual.", "r²SCAN+U can choose the wrong magnetic order, or give one to a crystal that really has none."], "caution": "Some of these results are doubtful; see the notes after them.", "values": {"sites": {"Ra": {"Vzz_1e21_V_per_m2": 24.6, "asymmetry": 0.0}, "Gd": {"Vzz_1e21_V_per_m2": -0.81, "asymmetry": 0.0, "isotope": "155Gd", "quadrupole_coupling_size_MHz": 25.0, "highest_NQR_line_MHz": 12.5}, "Mn": {"Vzz_1e21_V_per_m2": 0.8, "asymmetry": 0.0, "Vzz_axis": "along c (towards a neighbouring O)", "isotope": "55Mn", "quadrupole_coupling_size_MHz": 6.38, "highest_NQR_line_MHz": 1.91}, "O1": {"Vzz_1e21_V_per_m2": 4.83, "asymmetry": 0.0, "isotope": "17O", "quadrupole_coupling_size_MHz": 2.99, "highest_NQR_line_MHz": 0.897}, "O2": {"Vzz_1e21_V_per_m2": 6.83, "asymmetry": 0.18, "isotope": "17O", "quadrupole_coupling_size_MHz": 4.23, "highest_NQR_line_MHz": 1.26}}}, "structure": {"cell": {"a": 3.977, "c": 7.703}, "sites": [["Ra", "1a", 0, 0, 0], ["Gd", "1b", 0, 0, 0.5], ["Mn", "2h", 0.5, 0.5, 0.2668], ["O", "1c", 0.5, 0.5, 0], ["O", "4i", 0, 0.5, 0.3141]], "relaxed_in": "r²SCAN+U (U = 1.7 eV on Mn)", "starting_structure": "a calculated one, made by putting other elements into a structure from the Materials Project or the Crystallography Open Database, with its cell estimated from like compounds, by learned potentials and a fit to DFT's volumes"}, "ground_state": {"method": "r²SCAN+U", "program": "dft", "energy_above_hull_meV_per_atom": 0, "magnetic_order": "ferrimagnetic", "kind_of_order_is_decided_in_this_method": false}, "notes_on_the_results": {"notes": ["By Löwdin's projections, Mn's d orbitals hold 5.17 electrons, and dxy + dx²−y² − (dxz + dyz)/2 − dz² is −0.16, with z along the axis of Vzz. These counts move charge from anions to cations, so they compare only between sites with like neighbours, and to about 0.03 electron. A positive imbalance makes Vzz more positive, but uneven p orbitals, which aren't counted, often outweigh it.", "At Ra, Gd, O1 and O2, a coarser mesh of k-points may change the gradient by up to a quarter, or by 0.04 × 10²¹ V/m² where it is small.", "The gradients are those of the magnetic state, whose order, uneven filling of the orbitals or slight distortion can give a site a gradient or an asymmetry that the structure's symmetry forbids. Where it makes a site's atoms differ, the largest is given. Vzz runs from +0.70 to +0.80 at Mn. An NQR line leaves out the hyperfine field of that order, which would split it.", "The remaining notes are on the crystal's structure and ground state.", "The magnetic order is undecided, since most of the net moment is that of Gd spins, alone or in chains or layers, on which the other spins' couplings largely cancel, and no order was obtained that differs only in that these alternate.", "The electrons with a U may settle in several states, and this is the lowest that a search found in this cell.", "The crystal comes out as a metal with its U, which suits insulators: a U favours moments, and an order of charges or orbitals that would open a gap can be missed."]}, "run_times": {"this_property": ["r²SCAN+U single point with electric field gradients, 2 runs (9 atoms, spin-polarised): 77 s (1,536 k-points) and 2.0 min (3,150 k-points) on 16 vCPUs (Intel Xeon).", "r²SCAN+U single point (9 atoms, 810 k-points, spin-polarised): 3.4 min on 4 vCPUs (Intel Xeon).", "Together these used 66 vCPU-minutes."]}}